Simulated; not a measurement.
{"formula": "Zr3GaN", "space_group": "Cmcm", "property": "surface energy and work function", "of": {"face": "(0 1 0)", "termination": "half a plane of Ga, with 2 Zr at 1.40 Å beneath it as cut"}, "method": {"name": "r²SCAN on a slab", "program": "dft", "known_error": "In our r²SCAN tests, work functions were 0.2 eV too low on average and up to 0.7 (37 faces of 16 crystals), and five elements' mean surface energies within 21% of measurement; compounds' are untested."}, "notes": ["The surface stress is rough: in our test on one face of a metal, it went from 0.8 to 1.9 N/m with the mesh and the thickness.", "The cut leaves half of one plane on each side, and a face that ends in a whole plane can have very different values.", "The cut breaks 29.9 Zr–Ga (2.81 to 3.46 Å) and 13.3 Zr–Zr (3.38 Å) bonds per nm², for the two new faces together.", "The slab is bare and stoichiometric. A learned potential (PET-OMat) chose its cut and starting positions, from which r²SCAN relaxed it. A reconstruction may have been missed, and no other thickness was tried."], "structure": {"cell": {"a": 3.399, "b": 11.408, "c": 8.849}, "sites": [["Zr", "4c", 0, 0.0509, 0.25], ["Zr", "8f", 0, 0.3729, 0.0471], ["Ga", "4c", 0, 0.7472, 0.25], ["N", "4a", 0, 0, 0]], "relaxed_in": "r²SCAN", "starting_structure": "a calculated one, made by putting other elements into a structure from the Materials Project or the Crystallography Open Database and relaxing it with the learned potential PET-OMat", "slab": {"atoms": 60, "thickness_A": 17.1, "surface_cell": {"a": 3.4, "b": 17.7, "gamma": 90.0}}}, "values": {"surface_energy_J_per_m2": 2.13, "work_function_eV": 4.32, "tensile_surface_stress_averaged_over_directions_N_per_m": 1.8, "outer_atoms_move_out_from_slab_middle_A": {"Ga": {"least": -0.18, "greatest": -0.08}}}, "ground_state": {"method": "r²SCAN", "program": "dft", "energy_above_hull_meV_per_atom": 0, "magnetic_order": "none"}, "notes_on_the_results": {"notes": ["Another cut of this face gives 2.18 J/m², as the mean of its two sides."]}, "run_times": {"this_property": ["The learned potential PET-OMat, first guess at the structure, which DFT may not use (10 atoms): 11 s on 4 vCPUs (AMD EPYC).", "The learned potential PET-OMat, screening and relaxations of candidate slabs, 3 runs (at most 112 atoms): from 32 s (1 face) to 3.6 min (14 faces) on 16 vCPUs (AMD EPYC), summing to 5.0 min.", "r²SCAN relaxation in a fixed cell, 2 runs (cell with vacuum, 5 steps): 55 s (50 atoms, 25 k-points) and 56 s (20 atoms, 121 k-points) on 16 vCPUs (AMD EPYC).", "r²SCAN relaxation in a fixed cell (30 atoms, 55 k-points, cell with vacuum, 5 steps): 74 s on 4 vCPUs (AMD EPYC 9R45).", "r²SCAN single point, 5 runs: from 18 s (10 atoms, 2,048 k-points) to 61 s (50 atoms, 56 k-points, cell with vacuum) on 16 vCPUs (AMD EPYC), summing to 3.3 min.", "r²SCAN single point (10 atoms, 1,456 k-points): 84 s on 4 vCPUs (Intel Xeon Platinum 8488C).", "r²SCAN relaxation in a fixed cell (60 atoms, 33 k-points, cell with vacuum, 6 steps): 2.1 min on 16 vCPUs (Intel Xeon).", "r²SCAN single point, 2 runs: 56 s (60 atoms, 64 k-points, cell with vacuum) and 86 s (20 atoms, 768 k-points) on 16 vCPUs.", "Together these used 4.1 vCPU-hours.", "These runs were for 4 cuts of its faces together."]}}